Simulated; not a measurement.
{"formula": "Zr2Cr3Fe", "space_group": "C2/m", "property": "orbital make-up of the electronic states", "method": {"name": "r²SCAN, with Löwdin's projections of the states", "program": "our DFT code", "known_error": "In our tests on 61 crystals, our DFT code and VASP agreed within 0.05 eV on a centre and 1 point on a share nine times in ten, but another choice of orbitals often changes a share by 10 to 60% of itself, and typically moves a centre by 0.1 eV, or by 0.3 for an early metal's d and 0.7 for a metal's p."}, "notes": ["Our DFT code projects the states on free atoms' orbitals, made orthogonal by Löwdin's method, and our own script averages over energy, so counts and shares are approximate.", "A shell's centre is the mean energy of the middle 80% of its filled states, over all its element's atoms, and its marks are the means around their 10% and 90% points. Its count includes its share of the bonds, so a formally empty shell has one too.", "Energies are from the Fermi level, and states are counted down to −12 eV, or −17 for Zr 4d and Cr 3d. A shell may have gaps between its marks, so its centre is a mean and needn't be a level. Weight in a distant band can pull a mark far out, and the centre too.", "Densities of states are of both spins, and are converged to about 5%, except beside narrow peaks and in dips. Those at the Fermi level are averaged over about 0.1 eV, so beside a steep edge they take in its tail.", "The rest of the states lies in shells that aren't named, such as most elements' outer s, or in no orbital, as between the atoms. Most metals' empty p shells aren't projected on, so their neighbours' counts and shares take in part of that weight.", "The remaining notes are on the crystal's structure and ground state.", "r²SCAN puts the magnetic metals Cr, Fe and Co too low in energy beside many of their compounds, so one that has been made can seem unstable, most of all where that element is among its competing phases.", "r²SCAN can give a metal moments that are too large, or that the real one lacks, and can choose the wrong order.", "r²SCAN's large moments on Cr made several metals' volumes over 5% too large in our tests."], "caution": "The crystal's structure or ground state is in some doubt; see the notes after the results.", "values": {"filled_shells": {"Zr 4d": {"electrons_per_atom": 3.1, "centre_eV": -1.81, "lower_mark_eV": -3.8, "upper_mark_eV": -0.4}, "Cr 3d": {"electrons_per_atom": 5.0, "centre_eV": -2.03, "lower_mark_eV": -3.5, "upper_mark_eV": -0.7}, "Fe 3d": {"electrons_per_atom": 6.6, "centre_eV": -2.84, "lower_mark_eV": -4.0, "upper_mark_eV": -0.9}}, "states_at_the_fermi_level_per_eV_per_atom": 0.67, "mean_states_per_eV_per_atom_in_ranges_from_the_fermi_level": {"−1.5 to 0 eV": 1.12, "−0.3 to 0 eV": 0.69, "0 to 0.3 eV": 0.77, "0 to 1.5 eV": 1.13}, "shares_at_the_fermi_level_percent": {"Cr 3d": 37, "Zr 4d": 36, "Fe 3d": 12, "the rest": 15}, "states_at_the_fermi_level_per_eV_per_atom_of_its_element": {"Zr 4d": 0.72, "Cr 3d": 0.5, "Fe 3d": 0.47}}, "structure": {"cell": {"a": 8.645, "b": 5.369, "c": 5.24, "beta": 126.79}, "sites": [["Zr", "4i", 0.374, 0, 0.1255], ["Cr", "2a", 0, 0, 0], ["Cr", "4f", 0.25, 0.25, 0.5], ["Fe", "2c", 0, 0, 0.5]], "relaxed_in": "r²SCAN", "starting_structure": "a calculated one from the Alexandria database"}, "ground_state": {"method": "r²SCAN", "program": "our DFT code", "energy_above_hull_meV_per_atom": 124, "magnetic_order": "ferrimagnetic"}, "notes_on_the_results": {"notes": ["Within 1.5 eV of the Fermi level the density of states, per eV and atom and averaged over about 0.1 eV, is highest (1.59) at +0.80 eV. Within 1.5 eV of the Fermi level it is lowest (0.66) at −0.05 eV.", "The remaining notes are on the crystal's structure and ground state.", "The crystal's relaxation began in space group R-3m with 6 atoms in the primitive cell, and didn't keep that symmetry.", "An estimate puts this formula's other structure higher. It rests on a stored DFT result in our DFT code's r²SCAN.", "A non-collinear magnetic order, of which none was calculated, is likely to be lower."]}, "run_times": {"this_property": ["Our DFT code, r²SCAN single point with density of states (6 atoms, 10×10×10 k-mesh, 18×18×18 k-mesh for the density of states, spin-polarised): 1.8 min on 16 vCPUs (AMD EPYC)."]}}